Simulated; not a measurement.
{"formula": "Ca2RhIrO6", "space_group": "C2/m", "property": "Mössbauer parameters", "of": {"nucleus": "193Ir"}, "method": {"name": "r²SCAN", "program": "dft", "known_error": "These runs use the DFT code's usual PAW data, as the ground state did."}, "notes": ["The hyperfine field rests on the calculated magnetic order, leaves out its orbital and dipolar parts, which can be as large, and isn't given as a value. It has hardly been tested at this nucleus, and may be several times off.", "Spin–orbit coupling is left out, which can move the gradients at and beside Ir. In our tests it moved some heavy elements' by next to nothing, and Bi's in Bi₂Se₃ by over half.", "The gradients are those of the magnetic state, whose order, uneven filling of the orbitals or slight distortion can give a site a gradient or an asymmetry that the structure's symmetry forbids.", "The gradient at Ir depends on how its open d shell is filled, which spin–orbit coupling, left out here, can change. In our tests on four salts of Fe with nearly degenerate d orbitals, the splittings were mostly 1.6 to 3 times too large.", "The remaining notes are on the crystal's structure and ground state.", "Without a U, r²SCAN can turn an insulating oxide or halide with moments into a metal.", "The magnetic orders were compared without spin–orbit coupling, which is strong on Rh and Ir, and can change which is lowest.", "r²SCAN can give a metal moments that are too large, or that the real one lacks, and can choose the wrong order."], "caution": "The crystal's structure or ground state is in some doubt; see the notes after the results.", "structure": {"cell": {"a": 9.786, "b": 3.139, "c": 7.299, "beta": 90.09}, "sites": [["Ca", "4i", 0.2491, 0, 0.2427], ["Rh", "2a", 0, 0, 0], ["Ir", "2c", 0, 0, 0.5], ["O", "4i", 0.0772, 0, 0.7465], ["O", "4i", 0.3728, 0, 0.9492], ["O", "4i", 0.375, 0, 0.5526]], "relaxed_in": "r²SCAN", "starting_structure": "a calculated one from the Materials Project"}, "values": {"sites": {"Ir": {"isomer_shift_mm_per_s": -0.45, "quadrupole_splitting_mm_per_s": -0.51, "Vzz_1e21_V_per_m2": -3.04, "asymmetry": 0.69, "Vzz_axis": "at 63° to its shortest bond (to O)", "contact_hyperfine_field_T": null}}}, "ground_state": {"method": "r²SCAN", "program": "dft", "energy_above_hull_meV_per_atom": 5, "magnetic_order": "ferromagnetic", "kind_of_order_is_decided_in_this_method": false}, "notes_on_the_results": {"notes": ["The parameters are for atoms at rest. Velocities are for the γ ray of 73 keV. The splitting has the sign of eQVzz, for the ground level's tabulated quadrupole moment Q of +751 mb (Stone, IAEA, INDC(NDS)-0833, 2021).", "At Ir the calculation gives a contact hyperfine field of −49.3 T, counted as positive along the crystal's net spin moment.", "By Löwdin's projections in the DFT code, Ir's d orbitals hold 6.95 electrons, and dxy + dx²−y² − (dxz + dyz)/2 − dz² is −0.26, with z along the axis of Vzz. These counts move charge from anions to cations, so they compare only between sites with like neighbours, and to about 0.03 electron. A positive imbalance makes Vzz more positive, but uneven p orbitals, which aren't counted, often outweigh it.", "The isomer shift is against Ir metal, from the density at the nucleus by a straight line that is fitted to the measured shifts of 7 sites. So few sites make the known error itself unsure, and five of them are complex ions, which we calculated in salts of our own choice.", "The remaining notes are on the crystal's structure and ground state.", "The magnetic order is undecided, since the lowest states are too close to rank with confidence.", "Spin–orbit coupling takes the ground state's density of states at the Fermi level from 0.23 to 0.28 per eV per atom."]}, "run_times": {"this_property": ["r²SCAN single point with electric field gradients (10 atoms, 3,456 k-points, spin-polarised): 2.0 min on 16 vCPUs (Intel Xeon).", "r²SCAN single point with electric field gradients on a coarser k-mesh as a check (10 atoms, 1,600 k-points, spin-polarised): 52 s on 16 vCPUs (Intel Xeon).", "r²SCAN single point (10 atoms, 960 k-points, spin-polarised): 51 s on 16 vCPUs (AMD EPYC).", "Together these used 59 vCPU-minutes."]}}